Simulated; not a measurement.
{"material": "A monolayer of TaOClBr (Cl and Br on alternate bridges, with the metals paired across Cl), of NbOI₂'s type", "series": ["Monolayers of NbOI₂'s type, with X, Cl and Br (Cl and Br on alternate bridges, with the metals paired across Cl): the element X changes", "Monolayers of NbOI₂'s type, with Ta, Cl and X (Cl and X on alternate bridges, with the metals paired across Cl): the element X changes"], "method": "Plane-wave PAW DFT in VASP, with static nuclei and a dipole correction, for a free-standing layer. It's relaxed in r²SCAN+rVV10 at 700 eV and 8×6 k-points, and everything is relaxed again in each of r²SCAN, PBEsol and LDA. The polar form's lattice is relaxed. HSE06 gives single points on the r²SCAN+rVV10 structures, at 450 eV and 6×4 k-points. Levels are generalised Kohn–Sham ones, on the mesh and the lines of symmetry, or for HSE06 on its mesh and at the main method's edges and valleys. Spin–orbit coupling is left out unless it's named, and starts with spin were tried in r²SCAN+rVV10. The layer's type of structure is assumed, and it may never have been made in that form. The polar form is tested by shaking it and relaxing it again without symmetry, in one cell. A reversal is the same in every cell, on the polar form's lattice. Its path is a climbing-image elastic band without symmetry, by way of the lowest of several forms that lie midway between the polarities. Any other of those that lies under that band's top gets a band too, and the lowest top, to within 1%, is the barrier. It's tested for a lower way beside it, by its curvatures or, if it's a midway form, by a shake. HSE06's barrier is only the highest of its energies at the summits and wells of r²SCAN+rVV10's path, and not its own saddle's. Real layers switch by nuclei and moving walls, so the barrier gives no coercive field or Curie temperature. The FFT grids are set by hand, so that compared runs share them, and VASP warns wherever one is under its accurate size.", "definitions": "The layer has metal–oxygen chains along x, which halogens bridge along y, in a rectangular cell of 8 atoms. Its polar shift is the metals' along x, from midway between their oxygens. The pairing is the difference between the long and short metal–metal distances along y. The polarisation is the dipole per area, from Berry phases on the straight way from no shift, and the effective charge is a metal's share of that dipole over the shift.", "known_errors": ["Against measurements, r²SCAN+rVV10's mean absolute error, as a share of their mean, is 0.4% for lattice constants (16 values; 8% in changes between like cases, with 15 of 16 the right way; mark met); 21% for polar displacements in the types of NbOI₂ and CuInP₂S₆ (8 values, mostly too low; 33% in changes between like cases, with 5 of 5 the right way; mark missed); 5% for the metals' pairing in NbOI₂'s type (3 values, mostly too high; 16% in changes between like cases, with 3 of 3 the right way; mark met); and it's right on whether one cell is polar, antipolar or centred for 17 of 17 compounds (mark met). The marks are our own, and were set beforehand. Nearly all those measurements are of bulk crystals, and some at room temperature. They don't include the lattices of SnS, SnSe, GeS or GeSe, on which the methods differ far more.", "Polarisations and barriers weren't checked against measurements. In an early sample of these monolayers, r²SCAN+rVV10's barriers differ from the RPA's by 4.6% (4 cases, mostly above, and 8% at worst). A barrier depends steeply on the lattice. Repeats with other shakes and four times the search found no lower form, and moved the relaxed barriers by up to 0.2 meV a cell in SnS, GeSe and In₂Se₃, and 2.5 meV (0.9%) in CuInP₂S₆.", "In an early sample, Quantum ESPRESSO differs from VASP by 0.1% (2 cases, mostly below, and 0.8% at worst) in the polarisation, and 3.0% (2 cases, and 47% at worst) in the barrier. Each such percentage is the sum of the differences' sizes over the sum of the values'. A later case can differ by more than the sample's worst.", "Band edges and gaps weren't checked against measurements. These methods' gaps, HSE06's included, are usually under a free layer's quasiparticle gap."], "verdict": {"r²SCAN+rVV10": "It has no polar well of 0.1 meV a cell or more.", "r²SCAN": "It has no polar well of 0.1 meV a cell or more.", "PBEsol": "It has no polar well of 0.1 meV a cell or more.", "LDA": "It has no polar well of 0.1 meV a cell or more.", "methods_agree_on_whether_it_has_a_stable_polar_form": "yes", "lower_forms": "Another form, listed below or met on the path of reversal, lies under it by at least 8 meV a cell in r²SCAN+rVV10 and 4 meV a cell in r²SCAN."}, "form_relaxed_from_a_polar_start": {"r²SCAN+rVV10": {"lattice_A": [3.836, 6.812], "thickness_A": 3.93, "polar_shift_A": 0.0, "pairing_A": 1.026}, "r²SCAN": {"lattice_A": [3.841, 6.847], "thickness_A": 3.93, "polar_shift_A": 0.0, "pairing_A": 1.044}, "PBEsol": {"lattice_A": [3.842, 6.796], "thickness_A": 3.89, "polar_shift_A": 0.0, "pairing_A": 0.993}, "LDA": {"lattice_A": [3.821, 6.733], "thickness_A": 3.87, "polar_shift_A": 0.0, "pairing_A": 0.966}, "r²SCAN+rVV10_bonds_A": ["Ta: 2 O at 1.92, 2 Cl at 2.44, 2 Br at 2.67"], "gap_eV": {"r²SCAN+rVV10": 1.194, "r²SCAN": 1.178, "PBEsol": 0.817, "PBEsol with spin–orbit coupling": 0.8, "LDA": 0.776, "HSE06": 1.872}, "valence_and_conduction_edges_against_the_vacuum_above_eV": {"r²SCAN+rVV10": [-5.925, -4.731], "r²SCAN": [-5.909, -4.731], "PBEsol": [-5.568, -4.751], "PBEsol with spin–orbit coupling": [-5.578, -4.778], "LDA": [-5.749, -4.972], "HSE06": [-6.347, -4.475]}, "their_places": {"r²SCAN+rVV10": ["0.33 of the way from X to S", "Y"], "PBEsol with spin–orbit coupling": ["S", "Y"], "HSE06": ["0.33 of the way from X to S", "Y"]}}, "other_forms'_energies_on_that_lattice_meV_per_cell": {"with no polar shift": {"r²SCAN+rVV10": 0.0, "r²SCAN": 0.0, "PBEsol": 0.0, "LDA": 0.0}, "with the cell's two metals shifted opposite ways": {"r²SCAN+rVV10": "relaxes to no shift", "r²SCAN": "relaxes to no shift", "PBEsol": "relaxes to no shift", "LDA": "relaxes to no shift"}}, "other_forms'_energies_on_their_own_lattices_meV_per_cell": {"with no polar shift": {"r²SCAN+rVV10": 0.0, "r²SCAN": 0.0, "PBEsol": 0.0, "LDA": 0.0}, "with the cell's two metals shifted opposite ways": {"r²SCAN+rVV10": "relaxes to no shift", "r²SCAN": "relaxes to no shift", "PBEsol": "relaxes to no shift", "LDA": "relaxes to no shift"}, "with the metals paired across the other halogen, from a polar start": {"r²SCAN+rVV10": -8.03, "r²SCAN": -3.59, "PBEsol": 15.79, "LDA": 19.48}}, "other_forms_in_larger_cells": {"search": "The learned potential PET-MAD relaxed 96 shaken starts in cells of 1×1, 2×1 and 1×2, on the polar form's lattice. It found no other form lower than 10 meV an atom above the polar one."}, "r²SCAN+rVV10_structure_relaxed_from_a_polar_start": {"cell_A": [[3.8355, 0.0, 0.0], [0.0, 6.8116, 0.0], [0.0, 0.0, 18.0]], "fractional_positions": {"Ta": "0.0128 0.7877 0.5000; 0.0128 0.2123 0.5000", "O": "0.5129 0.7767 0.5000; 0.5129 0.2233 0.5000", "Cl": "0.0130 0.0000 0.6091; 0.0130 0.0000 0.3909", "Br": "0.0130 0.5000 0.6004; 0.0130 0.5000 0.3996"}}, "run_times": ["r²SCAN+rVV10 relaxation in VASP, 6 runs (8 atoms): 159 to 1,833 s each on 16 vCPUs (AMD EPYC, Intel Xeon).", "r²SCAN+rVV10 single point and bands in VASP (8 atoms): 479 s on 32 vCPUs (AMD EPYC).", "r²SCAN+rVV10 relaxation in VASP, 3 runs (8 atoms): 662 to 1,106 s each on 32 vCPUs (AMD EPYC, Intel Xeon).", "r²SCAN relaxation in VASP, 4 runs (8 atoms): 221 to 1,314 s each on 16 vCPUs (AMD EPYC, Intel Xeon).", "r²SCAN single point and bands in VASP (8 atoms): 299 s on 32 vCPUs (Intel Xeon).", "r²SCAN relaxation in VASP, 3 runs (8 atoms): 738 to 1,111 s each on 32 vCPUs (AMD EPYC).", "PBEsol relaxation in VASP, 7 runs (8 atoms): 98 to 1,271 s each on 16 vCPUs (AMD EPYC, Intel Xeon).", "PBEsol single point and bands in VASP (8 atoms): 313 s on 16 vCPUs (Intel Xeon).", "PBEsol single point and bands with spin–orbit coupling in VASP (8 atoms): 885 s on 32 vCPUs (Intel Xeon).", "LDA relaxation in VASP, 7 runs (8 atoms): 97 to 923 s each on 16 vCPUs (AMD EPYC, Intel Xeon).", "LDA single point and bands in VASP (8 atoms): 256 s on 16 vCPUs (Intel Xeon).", "HSE06 single point in VASP (8 atoms): 1,147 s on 32 vCPUs (AMD EPYC).", "r²SCAN+rVV10 single points with spin in VASP (8 atoms): 875 s on 16 vCPUs (AMD EPYC).", "a search for other forms with the learned potential PET-MAD (16 atoms): 97 s on 16 vCPUs (AMD EPYC)."]}